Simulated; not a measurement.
{"formula": "Tb2SiI2", "space_group": "P-3m1", "property": "refractive index and optical absorption", "method": {"name": "r²SCAN+rVV10 by independent particles, moved to HSE06's gap, without excitons, local fields, phonons or spin–orbit coupling", "program": "our DFT code", "known_error": "In our test on PbTe, whose gap spin–orbit coupling nearly closes, this method falsely made it a solar cell of 28% efficiency."}, "notes": ["Local fields would lower the index and the absorption most for light polarised perpendicular to its layers. In our tests on four layered semiconductors, that index less the one within the layers was 0.2 to 0.6 too high, so a large birefringence may be half the real one, and a small one many times too small or of the wrong sign. If p, d or f levels of I form a band edge, spin–orbit coupling mixes them, which can shrink the spread between polarisations. The 4f electrons of Tb are held in the core, so every transition from or to them is missing, and the real crystal can absorb light below these onsets.", "The remaining notes are on the crystal's structure and ground state.", "Tb is calculated as trivalent, with its 4f electrons held in the core, so their moment and levels are left out. Its PAW file is pslibrary's, regenerated with an added f projector that was set by agreement with VASP.", "With spin–orbit coupling a gap in r²SCAN+rVV10 is usually too narrow, so it needn't be nearer the real one than the gap without.", "The ground state's values with spin–orbit coupling are our DFT code's without it, plus the changes that VASP finds in r²SCAN, since our DFT code can't add it with our PAW files that hold 4f electrons in the core."], "caution": "Some of these results are doubtful; see the notes after them.", "structure": {"cell": {"a": 4.207, "c": 10.609}, "sites": [["Tb", "2d", "1/3", "2/3", 0.1472], ["Si", "1a", 0, 0, 0], ["I", "2d", "1/3", "2/3", 0.6639]], "relaxed_in": "r²SCAN+rVV10", "starting_structure": "a calculated one from the Open Quantum Materials Database"}, "values": {"refractive_index_at_long_wavelengths": 3.64, "electronic_permittivity": 13.6, "refractive_index_at_589_nm": 2.36, "refractive_index_at_589_nm_by_polarisation": {"across c": 1.85, "along c": 3.4}, "birefringence_at_long_wavelengths": 1.214, "birefringence_at_589_nm": 1.552, "abbe_number": null, "onset_of_direct_absorption_at_1_per_μm_eV": 0.74, "onset_above_band_gap_eV": 0.42, "onset_of_direct_absorption_at_10_per_μm_eV": 0.79, "direct_absorption_at_589_nm_per_μm": 30, "efficiency_of_an_ideal_solar_cell_0.5_μm_thick_by_direct_absorption_percent": 4.8}, "ground_state": {"method": "r²SCAN+rVV10", "program": "our DFT code", "energy_above_hull_meV_per_atom": 0, "magnetic_order_without_4f_moments": "none"}, "notes_on_the_results": {"notes": ["Spin–orbit coupling takes much of r²SCAN+rVV10's gap, so this spectrum, which lacks it, may be far from the real one.", "Every transition is moved up by 0.24 eV, which makes the least direct gap 0.74 eV, as in HSE06. The band gap in HSE06 is 0.32 eV, and without phonons nothing is absorbed between the two.", "The transition across r²SCAN+rVV10's least direct gap, at M, is allowed: its Kane energy 2|p|²/m is 1.40 eV, as a mean over polarisations (2.1 across c and 0.00 along c).", "Some polarisation reaches 1 per μm at 0.74 eV, and at 1.24 eV all of them do, a spread of 0.50 eV. By axis, it is first reached at 0.74 eV across c and 1.24 eV along c.", "Up to 8 eV, the mean ε₂, smoothed by 0.1 eV, has peaks of 16 at 0.9 eV, 7.7 at 4.5 eV and 8.7 at 6.1 eV.", "Light of 589 nm lies above the direct gap, so the index there is the real part of a complex one, which we haven't tested and which can change fast with the wavelength. The mean index doesn't rise from 656 nm to 486, where it is 2.87 and 2.02, so it has no Abbe number.", "The mean indices, the absorption, its onsets and the efficiency are from n and k averaged over the three principal polarisations, whose permittivities are the eigenvalues of the complex tensor. The electronic permittivity is the mean of those eigenvalues in the static limit, and so needn't be the mean index squared. At 589 nm the three polarisations have indices of 1.85, 1.85 and 3.40, and coefficients 4πk/λ of 38, 38 and 14 per μm. Where the polarisations differ much, a real film or powder can be far from their mean, depending on its grains' size and orientation. Strong transitions at lower photon energies push at least one polarisation's ε₁ near or below zero there. Local fields and those transitions' lifetimes would move and weaken that resonance, so the values at this wavelength are only rough.", "Sunlight (AM1.5G) offers 68.7 mA/cm² above the band gap of 0.32 eV, of which a film 500 nm thick on a mirror, with no reflection at its front, absorbs 58.6 by direct transitions. With only the radiative loss of a perfect absorber with that gap, a film's efficiency would be 4.8%.", "Where absorption is strong near so narrow a direct gap, a small error in that gap changes the index greatly, even at long wavelengths. So the index, the permittivity and any birefringence may be far off.", "Spin–orbit coupling, which is left out, may take much of so narrow a gap or invert it, which would make this spectrum's edge false.", "The onsets share the error of HSE06's gap. We have no test on a narrow gap among heavy atoms with 4f electrons in the core, and in our tests on 56 compounds of Tl, Pb or Bi, HSE06 without spin–orbit coupling missed the measured gap by 0.5 eV on average, and was usually too wide.", "The remaining notes are on the crystal's structure and ground state.", "In r²SCAN+rVV10, a gap as narrow as this crystal's is often half the real one, or less."]}, "run_times": {"this_property": ["Our DFT code, HSE06 single point with band energies, 2 runs (5 atoms, 144 k-points): 1.9 min (bands at 3 k-points) and 4.2 min (bands at 6 k-points) on 16 vCPUs (Intel Xeon).", "Our DFT code, r²SCAN+rVV10 single point with independent-particle optics (5 atoms, 243 k-points, 69 bands, k·p interpolation between the k-points): 48 s on 4 vCPUs (Intel Xeon).", "Our DFT code, r²SCAN+rVV10 single point with independent-particle optics (5 atoms, 243 k-points, 1 k-point for the optics, 19 empty bands): 21 s on 4 vCPUs (Intel Xeon).", "Together these used 1.7 vCPU-hours."]}}